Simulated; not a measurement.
{"formula": "Na6NiO4", "space_group": "Cc", "property": "Bader charges", "method": {"name": "r²SCAN+U (U = 2.4 eV on Ni), with Bader's analysis of the density", "program": "our DFT code", "known_error": "In our tests on over 100 crystals, our DFT code's and VASP's mean charges of an element differed by 0.01 e in the median, and by about 0.3 e at most, in perchlorates, where our DFT code's match a calculation with all the electrons."}, "notes": ["A Bader charge is not an oxidation state: in a salt it's usually smaller, and in an alloy it also counts how the atoms share the space.", "Our own script averages the atoms' charges, and gives any maximum of the density on a bond between two like atoms of a non-metal or metalloid to those atoms.", "The remaining notes are on the crystal's structure and ground state.", "In our tests on oxides of divalent Mn or Ni, the gap in r²SCAN with a U was mostly too narrow, by up to 1.8 eV.", "r²SCAN+U can choose the wrong magnetic order, or give one to a crystal that really has none.", "With a U, an order of the d orbitals can distort a crystal far more than it really does."], "caution": "The crystal's structure or ground state is in some doubt; see the notes after the results.", "values": {"mean_charges_e": {"Na": 0.83, "Ni": 1.07, "O": -1.52}, "mean_basin_volumes_Å3": {"Na": 8.8, "Ni": 10.9, "O": 19.7}}, "structure": {"cell": {"a": 7.527, "b": 13.072, "c": 5.803, "beta": 90.01}, "sites": [["Na", "4a", 0, 0.0374, 0], ["Na", "4a", 0.0007, 0.3568, 0.3282], ["Na", "4a", 0.2023, 0.2342, 0.0007], ["Na", "4a", 0.2136, 0.4284, 0.827], ["Na", "4a", 0.289, 0.0714, 0.3288], ["Na", "4a", 0.3074, 0.2693, 0.4929], ["Ni", "4a", 0.0063, 0.1654, 0.6092], ["O", "4a", 0.2208, 0.0918, 0.7205], ["O", "4a", 0.2841, 0.4045, 0.2152], ["O", "4a", 0.497, 0.1896, 0.2157], ["O", "4a", 0.4973, 0.3315, 0.7693]], "relaxed_in": "r²SCAN+U (U = 2.4 eV on Ni)", "starting_structure": "a calculated one from the Materials Project"}, "ground_state": {"method": "r²SCAN+U", "program": "our DFT code", "energy_above_hull_meV_per_atom": 22, "magnetic_order": "ferromagnetic", "kind_of_order_is_decided_in_this_method": false}, "notes_on_the_results": {"notes": ["The remaining notes are on the crystal's structure and ground state.", "The crystal's relaxation began in space group P6_3mc with 22 atoms in the primitive cell, and didn't keep that symmetry.", "The magnetic order is undecided, since the lowest states are too close to rank with confidence.", "The gap depends on the order: in r²SCAN+U and on the same k-points, another state, with opposed spins and no net moment, has a gap that is 0.06 eV wider."]}, "run_times": {"this_property": ["Our DFT code, r²SCAN+U single point with Bader charges (22 atoms, 160 k-points, spin-polarised): 98 s on 16 vCPUs (Intel Xeon)."]}}